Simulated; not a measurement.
{"formula": "BaCrWO6", "space_group": "C2", "property": "effective masses", "method": {"name": "r²SCAN+U without spin–orbit coupling or phonons, as the bare bands' conductivity masses, averaged over each edge's carriers at 300 K", "program": "The DFT code and BoltzTraP2 26.3.1"}, "notes": ["A carrier's mass is the harmonic mean over directions.", "The distance to the next band is the least at one k-point, among the states within 0.1 eV of the edge.", "A density-of-states mass is that of one band with both spins which would hold as many carriers.", "The moments are held in their order, which a real crystal may have lost at 300 K. Another order, even of nearly the same energy, can halve or double a heavy mass.", "These masses can depend strongly on the U, and with the same U two codes differed by a quarter in one of our tests. Real carriers in such a crystal may hop as small polarons, which are left out.", "Coordinates of k are in the reciprocal axes of the conventional cell.", "The remaining notes are on the crystal's structure and ground state.", "In our tests on oxides, the gap in r²SCAN with a U missed measured ones by 0.5 eV on average, and was about as often too wide as too narrow.", "r²SCAN+U can choose the wrong magnetic order, or give one to a crystal that really has none."], "caution": "Some of these results are doubtful; see the notes after them.", "values": {"electron_mass_mₑ": 7.2, "electron_masses_by_direction_mₑ": {"at 16° from the normal to the bc plane": 3.6, "along b": 12, "at 16° from c": 18}, "electron_density_of_states_mass_mₑ": 10, "effective_density_of_conduction_states_at_300_K_per_cm3": 8.1e+20, "conduction_bottom_at": "zone-boundary point k = (0.5, 0.5, −0.5)", "distance_to_the_next_conduction_band_of_its_spin_eV": 1.68, "distance_to_the_conduction_bottom_of_the_other_spin_eV": 1.46, "hole_mass_mₑ": 5.6, "hole_masses_by_direction_mₑ": {"at 15° from a": 4.1, "along b": 4.6, "at 15° from the normal to the ab plane": 13}, "hole_density_of_states_mass_mₑ": 7.9, "effective_density_of_valence_states_at_300_K_per_cm3": 5.6e+20, "valence_top_at": "near k = (0.34, 0.02, −0.19)", "distance_to_the_next_valence_band_of_its_spin_eV": 0.2, "distance_to_the_valence_top_of_the_other_spin_eV": 0.78}, "structure": {"cell": {"a": 5.071, "b": 9.101, "c": 5.675, "beta": 91.91}, "sites": [["Ba", "2a", 0, 0, 0], ["Cr", "2b", 0, 0.3421, 0.5], ["W", "2b", 0, 0.6665, 0.5], ["O", "4c", 0.1067, 0.5013, 0.3127], ["O", "4c", 0.2029, 0.2045, 0.3014], ["O", "4c", 0.2052, 0.7966, 0.3066]], "relaxed_in": "r²SCAN+U (U = 1 eV on Cr and 3 eV on W)", "starting_structure": "a calculated one from the Alexandria database"}, "ground_state": {"method": "r²SCAN+U", "program": "dft", "energy_above_hull_meV_per_atom": 87, "magnetic_order": "ferromagnetic", "kind_of_order_is_decided_in_this_method": false}, "notes_on_the_results": {"notes": ["The conduction band comes within 0.02 eV of its bottom at a point near k = (0.34, 0.02, −0.19) too.", "HSE06 puts the valence top at zone-boundary point k = (0.5, 0.5, 0), so the holes' masses may differ from these.", "The gap of these bands, 1.12 eV, is well under HSE06's, 2.71, but HSE06 can overstate the gaps of such compounds, so either may be the nearer.", "The remaining notes are on the crystal's structure and ground state.", "The magnetic order is undecided, since the lowest states are too close to rank with confidence."], "on_the_method": {"known_error": "We have no test on magnets or on bands as narrow as its electrons' and holes', whose masses depend strongly on the functional and the U, and whose real carriers often hop as small polarons."}}, "run_times": {"this_property": ["r²SCAN+U single point with band energies, 6 runs (9 atoms, 320 k-points, spin-polarised): from 15 s (bands at 1 k-point) to 46 s (bands at 320 k-points) on 16 vCPUs (AMD EPYC), summing to 3.3 min.", "BoltzTraP2, band interpolation and Boltzmann transport (9 atoms, 3 bands, 511 irreducible k-points): 10 s on 4 vCPUs (Intel Xeon).", "Together these used 53 vCPU-minutes."]}}